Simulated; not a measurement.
{"formula": "HoFe6Sn6", "space_group": "Immm", "property": "Bader charges", "method": {"name": "r²SCAN, with Bader's analysis of the density", "program": "our DFT code", "known_error": "In our tests on ten compounds of lanthanides with 4f in the core, our DFT code's charge on the lanthanide was 0.03 to 0.08 e higher than VASP's, and no other element's differed by more."}, "notes": ["Sites are numbered by element in the order of the structure's list, and are given only where an element's atoms differ by 0.05 e or more.", "A Bader charge is not an oxidation state: in a salt it's usually smaller, and in an alloy it also counts how the atoms share the space.", "Our own script averages the atoms' charges, and gives any maximum of the density on a bond between two like atoms of a non-metal or metalloid to those atoms.", "Electrons between the atoms, as in an electride, count as an atom's unless the density has a maximum there.", "The values leave out spin–orbit coupling.", "The remaining notes are on the crystal's structure and ground state.", "Ho is calculated as trivalent, with its 4f electrons held in the core, so their moment and levels are left out. Its PAW file is pslibrary's, regenerated with an added f projector that was set by agreement with VASP.", "r²SCAN puts the magnetic metals Cr, Fe and Co too low in energy beside many of their compounds, so one that has been made can seem unstable, most of all where that element is among its competing phases. r²SCAN puts grey tin, the reference for Sn, about 0.1 eV per atom too far below white tin, the metal (against the real difference in Mehl et al., arXiv:2010.07168). So a metal's formation energy can be about 0.1 eV too high for each Sn atom, as our fit to measured intermetallics also finds, with a wide scatter. That changes its energy above the hull only where elemental Sn is a competing phase.", "r²SCAN can give a metal moments that are too large, or that the real one lacks, and can choose the wrong order."], "values": {"mean_charges_e": {"Ho": 1.44, "Fe": 0.01, "Sn": -0.25}, "charges_of_unlike_sites_e": {"Sn1": -0.26, "Sn2": -0.49, "Sn3": -0.34, "Sn4": 0.01, "Sn5": -0.49, "Sn6": -0.15, "Sn7": 0.02, "Sn8": -0.26}, "mean_basin_volumes_Å3": {"Ho": 16.3, "Fe": 13.6, "Sn": 21.4}}, "structure": {"cell": {"a": 5.411, "b": 8.955, "c": 28.05}, "sites": [["Ho", "2a", 0, 0, 0], ["Ho", "4j", 0.5, 0, 0.1694], ["Fe", "4h", 0, 0.2541, 0.5], ["Fe", "8k", 0.25, 0.25, 0.25], ["Fe", "8l", 0, 0.2471, 0.1668], ["Fe", "16o", 0.2495, 0.2467, 0.0833], ["Sn", "4g", 0, 0.3354, 0], ["Sn", "4i", 0, 0, 0.112], ["Sn", "4i", 0, 0, 0.2238], ["Sn", "4i", 0, 0, 0.4448], ["Sn", "4j", 0.5, 0, 0.0563], ["Sn", "4j", 0.5, 0, 0.2804], ["Sn", "4j", 0.5, 0, 0.3903], ["Sn", "8l", 0, 0.1641, 0.3338]], "relaxed_in": "r²SCAN", "starting_structure": "a measured one from the Crystallography Open Database"}, "ground_state": {"method": "r²SCAN", "program": "our DFT code", "energy_above_hull_meV_per_atom": 64, "magnetic_order_without_4f_moments": "antiferromagnetic"}, "run_times": {"this_property": ["Our DFT code, r²SCAN single point with Bader charges (78 atoms, 100 k-points, spin-polarised): 12 min on 32 vCPUs (Intel Xeon)."]}}